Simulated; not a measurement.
{"formula": "ZnIn2O4", "space_group": "Pnma", "property": "large polarons", "method": {"name": "r²SCAN, by Fröhlich's model and Feynman's solution of it, from the band masses, the Born charges and the vibrations at Γ", "program": "dft", "known_error": "In our tests on six simple semiconductors and halides, the electrons' coupling lay within 20% of the value that follows from measurements in five (listed by Devreese, arXiv:cond-mat/0004497) and was half of it in CuCl (whose measured phonon we took from memory), and holes, edges of d or f bands and compounds of Pb, Bi or Po weren't tested."}, "notes": ["Spin–orbit coupling is left out. Where an edge is made of the levels of In, other than s levels, it can change that carrier's mass severalfold, and the other values change with the mass.", "Masses are in electron masses, at the polar phonons' energy from each band edge, and α is the Fröhlich coupling. The model leaves out short-range forces, which can trap a carrier whatever its α.", "Here k is in the reciprocal vectors of the cell that is given.", "The remaining notes are on the crystal's structure and ground state.", "The gap of an oxide of Zn, Cd, In or tetravalent Sn in r²SCAN is often half the real one."], "caution": "Some of these results are doubtful; see the notes after them.", "values": {"electron_frohlich_coupling": 1.18, "electron_polaron_binding_meV": 66, "electron_polaron_mass_m_e": 0.29, "hole_frohlich_coupling": 3.3, "hole_polaron_binding_meV": 193, "hole_polaron_mass_m_e": 4.3, "mean_longitudinal_polar_phonon_meV": 55}, "structure": {"cell": {"a": 10.41, "b": 3.284, "c": 10.536}, "sites": [["Zn", "4c", 0.1307, 0.25, 0.0833], ["In", "4c", 0.1115, 0.25, 0.4178], ["In", "4c", 0.139, 0.25, 0.7852], ["O", "4c", 0.0244, 0.25, 0.6132], ["O", "4c", 0.2261, 0.25, 0.2425], ["O", "4c", 0.261, 0.25, 0.9615], ["O", "4c", 0.4591, 0.25, 0.3746]], "relaxed_in": "r²SCAN", "starting_structure": "a calculated one from the Alexandria database"}, "ground_state": {"method": "r²SCAN", "program": "dft", "energy_above_hull_meV_per_atom": 73, "magnetic_order": "none"}, "notes_on_the_results": {"notes": ["ε∞ is 4.36 and ε₀ is 13.0, and 1/ε∞ − 1/ε₀, as a mean over directions, is 0.150. The longitudinal polar modes that screen most lie between 21 and 81 meV. One mean stands for them only roughly.", "Electrons, at Γ: the conductivity mass is 0.24, and α uses ⟨√m⟩² = 0.23. Summed over the polar modes, α is 1.18, and with a mean phonon of 55 meV the length √(ħ/2mω) is 17.2 Å. The polaron is bound by 65.9 meV, and its mass is 0.29.", "Holes, at a point near k = (0, 0.12, 0): the conductivity mass is 1.8, and α uses ⟨√m⟩² = 1.9. Summed over the polar modes, α is 3.30, and with a mean phonon of 56 meV the length √(ħ/2mω) is 6.0 Å. The polaron is bound by 193 meV, and its mass is 4.3. With the band's anisotropy, the coupling adds to the polaron's mass, to first order, as α = 3.89 would in a round band. By direction and band, the masses run from about 1.1 to 7.9 or more, so one mass stands for them only roughly. So heavy a carrier, with so short a length, may really be a small polaron, which this model doesn't describe. The band is no ellipsoid, and by a rough estimate its warping could change the polaron's mass by a tenth to a fifth. At Γ the valence bands are within 0.04 eV of this edge, which a parabola with that conductivity mass wouldn't be, so the holes' values are rough.", "Each band within 0.12 eV of an edge is calculated out to 0.4 Å⁻¹ from it, and interpolated smoothly between the calculated directions. The conductivity mass is from the carriers' mean squared speed in those bands, by Boltzmann's weights. Their kT is set to two fifths of the phonons' energy, so that a parabolic band's current would be carried at that energy.", "For the coupling and the range of masses, a band is taken as a parabola in each direction, which understates α and the polaron's mass where it flattens further out. Where it doesn't reach the phonons' energy, the parabola is fitted where it comes nearest to that, and is rough. In the coupling, a split-off band counts by its Boltzmann factor at 300 K, or is left out if it's over 0.04 eV away and flat in some direction. A polaron's mass is the conductivity mass times the factor that Feynman's whole solution gives for the ellipsoid that best fits its band.", "With so narrow a calculated gap, ε∞ and a light band's mass can be far off, and the polarons' values with them.", "The remaining notes are on the crystal's structure and ground state.", "Another structure of this formula, one from the Materials Project in space group Fd-3m, lies 40 meV per atom below the crystal."]}, "run_times": {"this_property": ["r²SCAN DFPT Γ-point phonons, permittivity and Born charges with their ground state (28 atoms, 90 k-points, further k-points of its own for the field's response): 3.9 min on 16 vCPUs (Intel Xeon).", "r²SCAN single point with band energies, 2 runs (28 atoms, 32 k-points): 7 s (bands at 56 k-points) and 23 s (bands at 98 k-points) on 16 vCPUs.", "Together these used 70 vCPU-minutes."]}}